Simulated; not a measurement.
{"formula": "Hf7Sb2As2", "space_group": "Imm2", "property": "plasma frequency and Fermi velocity", "method": {"name": "r²SCAN", "program": "The DFT code and BoltzTraP2 26.3.1", "known_error": "In our tests on 28 metals, its plasma frequencies missed the measured ones by 13% in the median and were mostly too high, most of all in the magnets Fe and FeSn, at 1.7 and 2.6 times the measured."}, "notes": ["BoltzTraP2 interpolated the bands from 405 irreducible k-points. The sums over the Fermi surface are at 300 K, without spin–orbit coupling. The plasma frequency is Drude's, unscreened. All electrons are taken to have one mean free path λ, which isn't calculated. Correlations that make electrons heavier are left out."], "values": {"plasma_frequency_eV": 2.91, "rms_fermi_velocity_1e5_m_per_s": 3.23, "resistivity_times_mean_free_path_1e-16_ohm_m2": 20.0, "lowest_plasma_frequency_eV": 2.39, "highest_plasma_frequency_eV": 3.5, "resistivity_times_mean_free_path_along_best_axis_1e-16_ohm_m2": 14.2, "resistivity_times_mean_free_path_along_worst_axis_1e-16_ohm_m2": 29.7}, "structure": {"cell": {"a": 3.655, "b": 14.762, "c": 8.522}, "sites": [["Hf", "2a", 0, 0, 0], ["Hf", "4d", 0, 0.1242, 0.411], ["Hf", "4d", 0, 0.3241, 0.6203], ["Hf", "4d", 0, 0.3446, 0.2295], ["Sb", "2a", 0, 0, 0.6677], ["Sb", "2b", 0, 0.5, 0.7683], ["As", "4d", 0, 0.2421, 0.92]], "relaxed_in": "r²SCAN", "starting_structure": "a calculated one from the Alexandria database"}, "ground_state": {"method": "r²SCAN", "program": "dft", "energy_above_hull_meV_per_atom": 67, "magnetic_order": "none"}, "notes_on_the_results": {"notes": ["The plasma frequency is 3.50 eV along a, 2.74 along c and 2.39 along b, with a root mean square of 2.91. On their own k-mesh, these sums have 0.65 states per eV and atom at the Fermi level.", "The resistivity times λ is 14.2 × 10⁻¹⁶ Ω m² along a, 21.9 along c and 29.7 along b, with a harmonic mean of 20.0."]}, "run_times": {"this_property": ["r²SCAN single point with band energies, 5 runs (11 atoms, 225 k-points): from 14 s (bands at 66 k-points) to 84 s (bands at 405 k-points) on 16 vCPUs, summing to 4.5 min.", "BoltzTraP2, band interpolation and Boltzmann transport, 3 runs (11 atoms, 7 bands): from 3 s (66 irreducible k-points) to 5 s (405 irreducible k-points) on 4 vCPUs (AMD EPYC), summing to 11 s.", "Together these used 74 vCPU-minutes."]}}